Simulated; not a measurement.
{"material": "amorphous Hf₂Si₂O₅N₂", "defect": "interstitial N", "method": "These results are calculated by density functional theory, in the hybrid HSE06 unless a key names another functional. The film is modelled by 6 periodic cells, with no surface, which were chosen from 12 for a low energy, a wide gap and few dangling bonds. First the learned potential PET-MAD-S 1.6 quenched them from the melt at about 70 K/ps, with springs to keep hot anions from pairing. r²SCAN then aged each by keeping whichever of over 100 local disturbances lowered it, and r²SCAN+rVV10 relaxed it to zero stress. Plain r²SCAN then relaxed its atoms once more. Each site is a random hollow of a cell. The film only relaxes about the defect, and isn't melted or annealed with it. The search can move the defect by a bond or more, and to another place at each charge. Our plane-wave PAW DFT code relaxed each charge at fixed volume and spin, first in r²SCAN (500 eV) from distorted starts and from the neighbouring charges' structures, and then in HSE06 (450 eV) from the best of those, at Γ. Spin–orbit coupling and zero-point motion are left out. Charged cells have Kumagai and Oba's correction, and vertical levels that of Gake et al., both in our own code, with the film's dielectric constants from perturbation theory in r²SCAN, at Γ in one to three of its cells.", "known_error": "In our tests, mostly on vacancies, H and main-group guests in oxides and nitrides, a site's thermodynamic level in HSE06 moved by 0.05 eV in VASP at the same structures (root mean square), by 0.2 in a cell four times as large, and by 0.2 with 60% more starts, which moved a mean of six sites by 0.1. Most hardly moved, and a few by 1 eV or more. Those starts moved HSE06's vertical levels by 0.4 eV, and formation energies in both HSE06 and r²SCAN by 0.2, apart from two sites in Si₃N₄. Where we compared them, HSE06's gaps of such cells lay from about 1.5 eV under measured ones (SiO₂ and AlN) to about 1 over (Nb₂O₅), so whether a level near an edge is in a real film's gap isn't settled.", "check_against_measurements": "We found no measured level of an identified defect in an amorphous nitride. In HSE06, eleven vertical levels in amorphous oxides were 0.9 eV from measured absorption, photoemission and detrapping energies (root mean square), which misses our bar of 0.6, though an absorption also has the attraction that these leave out. The error in a change was 1.2 eV, against 2.1 for predicting none. HSE06's thermodynamic levels in two silicate glasses failed against redox potentials in melts: under 80% of pairs were in order, and changes were worse than predicting none. A melt compensates each charge and these cells don't, and the errors follow the defect's charge, by about 1 eV for each unit.", "definitions": "A level is the Fermi level at which two relaxed charges are equal in energy, whatever barrier lies between them. A vertical level keeps the atoms of its first charge, and has no attraction between electron and hole. Each method's edges are its own highest filled and lowest empty levels of the same cell with nothing added. They can be tail states, and they and the film's own traps can lie on the miscoordinated atoms that a fast quench leaves. U is the level at which a charge gains an electron less that at which it loses one. It is given only at sites where every carrier is on or beside the defect, so its mean needn't be the difference of the mean levels. A carrier counts as spread if under about half of it lies in a sphere of 15 atoms' volume. So small a cell can't hold a shallow, hydrogen-like state. A state with no unpaired electron is spin-restricted. Each method has its own state of each charge, which is the lowest that it found, except that one with a spread carrier has to be 0.7 eV lower to count, and one with a carrier trapped elsewhere 0.5 eV. Charges that weren't tried can be lower, as the film itself can trap further carriers. A bond is any contact within 0.45 Å of the covalent radii's sum that no third atom bridges at over 80°. Formation energies have the Fermi level at the method's own valence edge, and exchange atoms with N₂ molecules. They leave out what the glass itself gained, where undoing the defect shows a gain. An atom's spin or share is that in its Voronoi cell.", "charges_tried": ["+1", "0", "−1", "−2", "−3"], "site": "5 of 6", "place_angstrom": [5.81, 3.19, 5.1], "the_host_cells_atoms_by_number_of_bonds_in_r2scan": {"Hf": {"4": 2, "5": 2, "6": 10, "7": 6}, "N": {"3": 11, "4": 8, "5": 1}, "O": {"2": 23, "3": 24, "4": 3}, "Si": {"4": 20}}, "structure_before_relaxing_made_from_the_r2scan_host": {"lattice_angstrom": [[10.618, -0.481, -0.106], [-0.513, 11.614, -0.284], [-0.089, -0.256, 11.61]], "positions_angstrom": {"Hf1": [6.09, 10.87, 4.7], "Hf2": [5.88, 0.7, 11.68], "Hf3": [9.76, 3.67, 6.21], "Hf4": [1.76, 4.45, 9.17], "Hf5": [2.47, 8.96, 8.69], "Hf6": [9.91, 1.91, 2.24], "Hf7": [1.46, 0.13, 4.27], "Hf8": [2.86, 9.08, 4.97], "Hf9": [1.27, 7.53, 0.09], "Hf10": [4.61, 1.4, 3.72], "Hf11": [6.99, 8.47, 8.68], "Hf12": [1.08, 6.0, 3.4], "Hf13": [9.9, 6.25, 8.95], "Hf14": [1.81, 0.58, 9.73], "Hf15": [5.32, -0.4, 8.41], "Hf16": [8.43, -0.03, 9.3], "Hf17": [5.89, 6.72, 4.88], "Hf18": [1.42, 6.44, 6.51], "Hf19": [10.07, 9.62, 10.82], "Hf20": [10.38, 9.17, 7.0], "N21": [6.14, 7.63, 6.65], "N22": [10.36, 0.13, 10.39], "N23": [6.43, 0.44, 9.86], "N24": [4.68, 5.22, 5.79], "N25": [2.71, 1.22, 2.49], "N26": [1.7, 9.86, 3.48], "N27": [3.56, 3.17, 3.98], "N28": [1.33, 4.07, 2.5], "N29": [8.08, 9.82, 10.1], "N30": [0.23, 5.09, 7.69], "N31": [3.77, 3.9, 9.77], "N32": [4.62, 10.05, 6.0], "N33": [8.84, 2.13, 9.4], "N34": [4.44, 7.88, 3.98], "N35": [3.41, 7.6, 6.94], "N36": [6.13, 10.68, 0.53], "N37": [3.26, 1.52, 11.28], "N38": [-0.24, 3.24, 0.46], "N39": [10.15, 5.33, 4.83], "N40": [0.63, 1.97, 3.83], "O41": [10.26, 7.29, 3.1], "O42": [2.8, 5.41, 7.72], "O43": [8.35, 2.83, 2.98], "O44": [2.47, 7.1, 2.05], "O45": [5.02, 6.34, 1.87], "O46": [7.47, 2.22, 0.49], "O47": [5.77, 5.27, 11.04], "O48": [8.82, 7.84, 8.15], "O49": [6.4, 3.51, 9.19], "O50": [4.63, 1.17, 7.47], "O51": [4.69, 9.06, 8.51], "O52": [9.15, 0.14, 1.98], "O53": [9.87, 9.94, 2.9], "O54": [4.3, 8.8, 1.39], "O55": [5.83, 2.0, 2.27], "O56": [2.04, 4.97, 5.07], "O57": [7.78, 6.66, 4.2], "O58": [4.47, 3.91, 0.88], "O59": [8.12, 3.71, 7.21], "O60": [2.02, 1.0, 7.81], "O61": [5.23, 5.86, 8.55], "O62": [1.74, 7.43, 4.76], "O63": [2.45, 8.1, 10.43], "O64": [8.56, 4.93, 9.47], "O65": [5.99, 1.1, 5.02], "O66": [6.79, 4.5, 1.77], "O67": [2.13, 4.4, -0.09], "O68": [7.2, 9.95, 3.24], "O69": [10.13, 1.73, 6.39], "O70": [0.36, 5.96, 1.21], "O71": [8.37, 9.26, 0.91], "O72": [1.72, 9.71, 6.63], "O73": [3.01, 10.9, 9.09], "O74": [3.08, 0.7, 5.34], "O75": [7.27, -1.31, 8.09], "O76": [9.26, 10.97, 7.5], "O77": [0.87, 5.91, 10.16], "O78": [10.39, 10.8, 5.43], "O79": [0.55, 10.12, 9.12], "O80": [3.05, 3.07, 6.58], "O81": [-0.44, 8.03, 10.62], "O82": [4.67, 10.92, 3.02], "O83": [0.99, 2.65, 9.65], "O84": [9.69, 7.99, 5.55], "O85": [0.76, 7.8, 7.92], "O86": [1.76, -0.21, 0.22], "O87": [0.51, 9.14, 1.12], "O88": [6.41, 8.04, 10.59], "O89": [8.33, -0.1, 5.69], "O90": [3.76, 11.34, 0.65], "Si91": [7.13, 2.93, 1.91], "Si92": [9.35, 6.81, 4.5], "Si93": [3.2, 1.47, 6.83], "Si94": [5.55, 5.13, 0.95], "Si95": [10.17, 1.83, 10.39], "Si96": [4.04, 7.54, 2.38], "Si97": [8.38, 10.25, 2.23], "Si98": [0.35, 9.21, 2.73], "Si99": [4.81, 8.63, 6.88], "Si100": [9.75, 0.18, 6.35], "Si101": [8.0, 3.52, 8.86], "Si102": [7.07, 9.29, 11.37], "Si103": [0.84, 4.42, 0.93], "Si104": [4.27, 6.06, 7.24], "Si105": [4.78, 10.32, 1.49], "Si106": [3.4, 3.22, 11.27], "Si107": [2.08, 2.71, 3.21], "Si108": [3.43, 4.12, 5.36], "Si109": [5.3, 4.61, 9.61], "Si110": [2.92, 0.67, 0.92], "N111": [5.81, 3.19, 5.1]}}, "gap_in_hse06_ev": 4.62, "gap_in_r2scan_ev": 3.65, "levels": [{"charges": "+1/0", "above_valence_edge_in_hse06_ev": 1.82, "below_conduction_edge_in_hse06_ev": 2.8, "above_valence_edge_in_r2scan_ev": 1.18}, {"charges": "0/−1", "above_valence_edge_in_hse06_ev": 2.62, "below_conduction_edge_in_hse06_ev": 2.0, "above_valence_edge_in_r2scan_ev": 1.85}, {"charges": "−1/−2", "above_valence_edge_in_hse06_ev": 1.99, "below_conduction_edge_in_hse06_ev": 2.63, "above_valence_edge_in_r2scan_ev": 1.27, "notes_on_hse06": ["Here neither charge is the lowest anywhere in the gap."]}, {"charges": "−2/−3", "above_valence_edge_in_hse06_ev": 1.16, "below_conduction_edge_in_hse06_ev": 3.46, "above_valence_edge_in_r2scan_ev": 0.56}, {"charges": "0/−2", "above_valence_edge_in_hse06_ev": 2.3, "below_conduction_edge_in_hse06_ev": 2.32, "above_valence_edge_in_r2scan_ev": 1.56}, {"charges": "−1/−3", "above_valence_edge_in_hse06_ev": 1.57, "below_conduction_edge_in_hse06_ev": 3.05, "above_valence_edge_in_r2scan_ev": 0.91}, {"charges": "0/−3", "above_valence_edge_in_hse06_ev": 1.92, "below_conduction_edge_in_hse06_ev": 2.7, "above_valence_edge_in_r2scan_ev": 1.22}], "vertical_levels": [{"from_charge": "+1", "to_charge": "0", "above_valence_edge_in_hse06_ev": 3.69, "below_conduction_edge_in_hse06_ev": 0.93}, {"from_charge": "0", "to_charge": "+1", "above_valence_edge_in_hse06_ev": 0.21, "below_conduction_edge_in_hse06_ev": 4.41}, {"from_charge": "0", "to_charge": "−1", "above_valence_edge_in_hse06_ev": 4.07, "below_conduction_edge_in_hse06_ev": 0.55}, {"from_charge": "−1", "to_charge": "0", "above_valence_edge_in_hse06_ev": 0.33, "below_conduction_edge_in_hse06_ev": 4.29}, {"from_charge": "−2", "to_charge": "−3", "above_valence_edge_in_hse06_ev": 2.88, "below_conduction_edge_in_hse06_ev": 1.74}], "u_by_charge_in_hse06_ev": {"0": 0.8, "−1": -0.63, "−2": -0.82}, "states_in_hse06": [{"charge": "+1", "unpaired_electrons": 0, "carriers": "on or beside the defect", "lowest_of_the_charges_tried_at_fermi_levels": "below 1.82 eV", "formation_energy_in_hse06_ev": 0.88, "formation_energy_in_r2scan_ev": 1.35, "correction_included_in_hse06_ev": 0.17, "bonds_of_the_added_N": "N at 1.24, Hf at 2.19 Å", "N_atoms_that_moved_over_1.2_angstrom_and_may_have_moved_the_defect": 1, "new_bonds_between_anions": ["N24–N111 at 1.24 Å"], "unpaired_electrons_tried_in_either_method": [0, 2], "starts": {"HSE06": 1, "r²SCAN": 22}, "largest_force_ev_per_angstrom": 0.029, "relaxed_positions_of_atoms_that_moved_over_0.15_angstrom": {"Hf1": [6.07, 11.08, 4.74], "Hf2": [6.05, 0.69, 11.87], "Hf6": [9.64, 1.74, 2.2], "Hf15": [5.35, -0.37, 8.62], "Hf17": [6.2, 7.59, 4.68], "N21": [5.96, 7.49, 6.79], "N23": [6.48, 0.48, 10.01], "N27": [3.41, 3.09, 4.04], "N29": [8.11, 9.76, 10.26], "N32": [4.77, 9.95, 5.88], "N34": [4.4, 7.95, 3.82], "N40": [0.51, 1.9, 3.66], "O43": [8.35, 2.92, 3.14], "O45": [4.99, 6.47, 1.63], "O46": [7.7, 2.13, 0.8], "O47": [5.88, 5.16, 11.0], "O52": [8.74, -0.01, 2.44], "O54": [4.11, 8.9, 1.33], "O57": [7.88, 6.79, 4.06], "O65": [5.89, 1.26, 5.02], "O68": [7.15, 9.59, 3.63], "O71": [8.14, 9.08, 1.16], "O75": [7.25, -1.36, 8.24], "O89": [8.31, 0.04, 5.76], "O90": [3.83, 11.49, 0.69], "Si91": [7.15, 3.03, 2.07], "Si96": [3.97, 7.56, 2.24], "Si97": [8.23, 10.03, 2.49], "Si104": [4.43, 6.24, 7.28], "Si108": [3.25, 3.97, 5.42], "N111": [5.24, 5.62, 4.77]}}, {"charge": "0", "unpaired_electrons": 1, "carriers": "on or beside the defect", "lowest_of_the_charges_tried_at_fermi_levels": "above 1.82 eV and below 1.92 eV", "formation_energy_in_hse06_ev": 2.69, "formation_energy_in_r2scan_ev": 2.53, "bonds_of_the_added_N": "N at 1.34, Hf at 2.00 Å", "N_atoms_that_moved_over_1.2_angstrom_and_may_have_moved_the_defect": 1, "new_bonds_between_anions": ["N24–N111 at 1.34 Å"], "atoms_with_most_spin": [{"atom": "N111", "spin": 0.59}, {"atom": "N24", "spin": 0.26, "from_the_added_atom_angstrom": 1.3, "bonds": "N at 1.34, Si at 1.77, Si at 1.79 Å"}], "unpaired_electrons_tried_in_either_method": [1, 3], "starts": {"HSE06": 1, "r²SCAN": 26}, "largest_force_ev_per_angstrom": 0.021, "relaxed_positions_of_atoms_that_moved_over_0.15_angstrom": {"Hf17": [6.06, 6.94, 4.66], "N21": [5.93, 7.42, 6.7], "N24": [4.53, 5.04, 5.88], "N27": [3.39, 3.1, 4.1], "O56": [1.86, 4.89, 5.17], "O57": [7.9, 7.01, 4.01], "O60": [1.93, 0.82, 7.82], "O80": [2.81, 2.97, 6.73], "Si93": [3.09, 1.36, 6.87], "Si104": [4.41, 6.19, 7.24], "Si108": [3.17, 3.98, 5.49], "N111": [5.53, 5.04, 4.98]}}, {"charge": "−1", "unpaired_electrons": 0, "carriers": "on or beside the defect", "formation_energy_in_hse06_ev": 5.31, "formation_energy_in_r2scan_ev": 4.38, "correction_included_in_hse06_ev": -0.04, "bonds_of_the_added_N": "N at 1.50, Hf at 2.02, Hf at 2.21 Å", "N_atoms_that_moved_over_1.2_angstrom_and_may_have_moved_the_defect": 1, "new_bonds_between_anions": ["N24–N111 at 1.51 Å"], "other_minima": [{"uncorrected_energy_over_this_in_hse06_ev": 0.13, "unpaired_electrons": 0, "carriers": "some trapped elsewhere in the film"}, {"uncorrected_energy_over_this_in_hse06_ev": 0.91, "unpaired_electrons": 2}], "unpaired_electrons_tried_in_either_method": [0, 2], "starts": {"HSE06": 3, "r²SCAN": 31}, "largest_force_ev_per_angstrom": 0.03, "relaxed_positions_of_atoms_that_moved_over_0.15_angstrom": {"Hf1": [5.88, 11.3, 4.59], "Hf3": [9.94, 3.77, 6.18], "Hf4": [1.92, 4.56, 8.95], "Hf5": [2.33, 9.13, 8.73], "Hf6": [10.11, 1.5, 1.94], "Hf7": [1.2, -0.16, 4.89], "Hf8": [3.15, 9.07, 4.57], "Hf10": [4.86, 2.74, 3.54], "Hf11": [6.88, 8.43, 8.84], "Hf12": [0.9, 5.88, 3.43], "Hf14": [1.87, 0.66, 9.9], "Hf16": [8.41, -0.03, 9.5], "Hf17": [5.86, 6.57, 4.61], "Hf18": [1.4, 6.91, 6.42], "Hf19": [10.08, 9.78, 11.0], "Hf20": [10.08, 9.29, 7.09], "N21": [5.58, 7.33, 6.62], "N24": [4.56, 4.96, 5.75], "N25": [3.19, 1.85, 2.35], "N26": [1.56, 9.9, 3.58], "N27": [3.07, 3.17, 4.4], "N28": [1.04, 3.86, 2.68], "N29": [8.08, 9.73, 10.33], "N30": [0.35, 5.35, 7.68], "N31": [3.85, 4.03, 9.87], "N32": [4.77, 10.07, 5.9], "N34": [4.43, 7.69, 3.72], "N35": [2.92, 8.33, 6.65], "N37": [3.5, 1.55, 11.24], "N39": [9.9, 5.24, 4.65], "N40": [0.73, 1.38, 3.55], "O42": [3.09, 5.85, 7.61], "O43": [8.56, 2.39, 2.76], "O44": [2.64, 6.93, 1.71], "O45": [5.39, 6.34, 1.75], "O46": [7.67, 1.95, 0.28], "O47": [6.1, 5.15, 10.98], "O48": [8.64, 7.75, 8.2], "O49": [6.51, 3.36, 9.13], "O52": [9.59, -0.42, 1.45], "O53": [9.64, 9.64, 3.08], "O54": [4.34, 8.73, 1.19], "O55": [6.02, 1.96, 2.01], "O56": [1.64, 5.01, 5.4], "O57": [7.76, 7.07, 4.27], "O58": [4.7, 3.95, 0.91], "O59": [8.29, 3.78, 7.18], "O60": [1.93, 1.09, 8.03], "O61": [5.56, 5.67, 8.52], "O62": [1.87, 7.32, 4.49], "O65": [5.57, 1.41, 4.7], "O66": [7.12, 4.33, 1.65], "O67": [2.27, 4.3, 0.25], "O68": [7.32, 10.79, 3.27], "O69": [10.08, 1.73, 6.17], "O71": [7.87, 8.93, 1.27], "O72": [1.1, 10.29, 6.46], "O74": [2.72, 0.86, 5.59], "O75": [7.31, -1.43, 8.27], "O76": [9.14, 11.19, 7.62], "O77": [1.04, 5.88, 10.17], "O78": [9.48, 10.68, 5.37], "O79": [0.55, 10.27, 9.29], "O80": [2.76, 3.24, 7.05], "O82": [4.55, 10.45, 3.14], "O83": [1.09, 2.84, 9.72], "O84": [9.99, 7.71, 5.69], "O85": [0.67, 8.05, 8.01], "O86": [1.75, 0.12, 0.46], "O88": [6.24, 8.04, 10.68], "O89": [7.74, 0.39, 6.21], "Si91": [7.43, 2.71, 1.67], "Si93": [3.05, 1.55, 7.0], "Si94": [5.88, 5.07, 0.89], "Si96": [4.16, 7.39, 2.09], "Si99": [4.57, 8.68, 6.84], "Si100": [9.32, 0.33, 6.46], "Si102": [6.96, 9.21, 11.54], "Si104": [4.7, 5.94, 7.18], "Si106": [3.51, 3.27, 11.36], "Si107": [1.98, 2.53, 3.31], "Si108": [3.0, 4.16, 5.69], "Si109": [5.47, 4.48, 9.63], "Si110": [3.07, 0.89, 1.02], "N111": [5.45, 4.59, 4.6]}}, {"charge": "−2", "unpaired_electrons": 1, "carriers": "on or beside the defect", "formation_energy_in_hse06_ev": 7.3, "formation_energy_in_r2scan_ev": 5.64, "correction_included_in_hse06_ev": 0.2, "bonds_of_the_added_N": "Si at 1.75, Hf at 2.30, Hf at 2.50 Å", "N_atoms_that_moved_over_1.2_angstrom_and_may_have_moved_the_defect": 1, "atoms_with_most_spin": [{"atom": "N111", "spin": 0.88}], "other_minima": [{"uncorrected_energy_over_this_in_hse06_ev": 0.22, "unpaired_electrons": 1}], "unpaired_electrons_tried_in_either_method": [1], "starts": {"HSE06": 2, "r²SCAN": 25}, "largest_force_ev_per_angstrom": 0.031, "relaxed_positions_of_atoms_that_moved_over_0.15_angstrom": {"Hf1": [5.98, 11.12, 4.56], "Hf2": [6.24, 0.54, 11.85], "Hf3": [9.91, 3.71, 6.2], "Hf6": [9.73, 1.52, 1.67], "Hf7": [1.27, 0.03, 4.45], "Hf10": [4.77, 2.25, 3.42], "Hf12": [0.95, 5.93, 3.45], "Hf16": [8.4, -0.04, 9.57], "Hf17": [5.77, 6.37, 4.65], "Hf18": [1.45, 6.6, 6.57], "Hf19": [10.12, 9.73, 10.98], "N21": [5.85, 7.33, 6.57], "N24": [4.4, 5.21, 5.79], "N25": [3.08, 1.58, 2.3], "N27": [3.2, 3.22, 4.17], "N29": [8.1, 9.69, 10.29], "N34": [4.4, 7.7, 3.89], "N35": [3.31, 7.75, 6.89], "N36": [6.1, 10.44, 0.55], "N39": [9.96, 5.28, 4.77], "N40": [0.6, 1.56, 3.31], "O42": [2.83, 5.63, 7.79], "O43": [8.61, 2.8, 2.76], "O46": [8.22, 1.13, 0.34], "O47": [5.81, 5.29, 10.89], "O52": [9.8, -0.61, 1.39], "O53": [9.7, 9.64, 3.14], "O54": [4.11, 8.72, 1.29], "O55": [6.22, 2.16, 1.89], "O56": [1.65, 4.85, 5.35], "O57": [7.7, 6.86, 4.23], "O65": [5.78, 1.29, 4.74], "O66": [7.09, 4.6, 1.36], "O68": [7.41, 10.79, 3.12], "O69": [10.15, 1.7, 6.23], "O71": [8.01, 8.8, 1.24], "O72": [1.62, 9.72, 6.52], "O74": [2.81, 0.76, 5.41], "O75": [7.3, -1.35, 8.29], "O76": [9.19, 11.07, 7.64], "O78": [10.04, 10.74, 5.48], "O80": [2.9, 3.07, 6.82], "O82": [4.68, 10.6, 3.03], "O84": [9.76, 7.89, 5.65], "O86": [1.91, -0.2, 0.27], "O88": [6.4, 7.88, 10.61], "O89": [8.02, 0.1, 6.0], "O90": [3.9, 11.43, 0.67], "Si91": [7.17, 3.42, 2.46], "Si94": [5.66, 5.15, 0.79], "Si97": [8.46, 10.07, 2.17], "Si100": [9.54, 0.23, 6.48], "Si102": [7.06, 9.04, 11.51], "Si104": [4.36, 6.23, 7.17], "Si107": [1.96, 2.62, 3.11], "Si108": [3.12, 4.11, 5.56], "Si110": [3.07, 0.77, 0.85], "N111": [6.13, 4.09, 3.69]}}, {"charge": "−3", "unpaired_electrons": 0, "lowest_of_the_charges_tried_at_fermi_levels": "above 1.92 eV", "formation_energy_in_hse06_ev": 8.46, "formation_energy_in_r2scan_ev": 6.2, "correction_included_in_hse06_ev": 0.55, "bonds_of_the_added_N": "Si at 1.71, Hf at 2.12, Hf at 2.16 Å", "N_atoms_that_moved_over_1.2_angstrom_and_may_have_moved_the_defect": 1, "unpaired_electrons_tried_in_either_method": [0], "starts": {"HSE06": 2, "r²SCAN": 12}, "largest_force_ev_per_angstrom": 0.026, "relaxed_positions_of_atoms_that_moved_over_0.15_angstrom": {"Hf1": [5.98, 11.15, 4.54], "Hf2": [6.28, 0.56, 11.98], "Hf3": [10.01, 3.69, 6.15], "Hf4": [1.82, 4.57, 9.03], "Hf5": [2.38, 9.1, 8.68], "Hf6": [9.79, 1.57, 1.74], "Hf7": [1.27, -0.02, 4.61], "Hf8": [3.29, 8.9, 4.52], "Hf10": [4.86, 2.54, 3.46], "Hf11": [6.89, 8.35, 8.68], "Hf14": [1.82, 0.64, 9.87], "Hf15": [5.31, -0.32, 8.56], "Hf16": [8.39, -0.05, 9.65], "Hf17": [5.88, 6.12, 4.58], "Hf18": [1.36, 6.78, 6.47], "Hf19": [10.12, 9.74, 11.05], "Hf20": [10.28, 9.23, 7.2], "N21": [5.85, 7.46, 6.75], "N23": [6.36, 0.52, 10.01], "N24": [4.45, 5.23, 5.84], "N25": [3.19, 1.74, 2.32], "N27": [3.17, 3.24, 4.29], "N28": [1.21, 3.99, 2.6], "N29": [8.14, 9.71, 10.35], "N30": [0.24, 5.28, 7.69], "N32": [4.71, 10.04, 5.78], "N34": [4.58, 7.45, 3.66], "N35": [3.29, 7.84, 6.65], "N36": [6.09, 10.41, 0.6], "N39": [10.0, 5.22, 4.7], "N40": [0.68, 1.48, 3.38], "O42": [2.82, 5.83, 7.79], "O43": [8.65, 2.84, 2.8], "O44": [2.55, 6.85, 1.84], "O45": [5.24, 6.37, 1.34], "O46": [8.26, 1.12, 0.43], "O47": [6.05, 5.12, 10.7], "O49": [6.39, 3.44, 8.79], "O51": [4.55, 9.14, 8.42], "O52": [9.82, -0.58, 1.46], "O53": [9.71, 9.61, 3.17], "O54": [4.06, 8.7, 1.19], "O55": [6.29, 2.22, 1.94], "O56": [1.67, 4.92, 5.42], "O57": [7.78, 6.89, 4.42], "O58": [4.74, 3.91, 0.71], "O59": [8.31, 3.62, 7.05], "O60": [1.95, 1.02, 7.98], "O62": [1.92, 7.29, 4.54], "O64": [8.53, 4.9, 9.32], "O65": [5.67, 1.24, 4.61], "O66": [7.28, 4.58, 1.23], "O67": [2.26, 4.41, 0.1], "O68": [7.41, 10.76, 3.13], "O69": [10.19, 1.64, 6.22], "O71": [8.03, 8.8, 1.24], "O72": [1.51, 9.9, 6.85], "O74": [2.73, 0.83, 5.54], "O75": [7.22, -1.36, 8.37], "O76": [9.13, 11.09, 7.69], "O78": [9.92, 10.65, 5.53], "O79": [0.52, 10.2, 9.29], "O80": [2.87, 3.17, 6.95], "O82": [4.63, 10.28, 3.11], "O83": [1.01, 2.79, 9.62], "O84": [10.06, 7.68, 5.75], "O85": [0.73, 7.89, 8.1], "O86": [1.91, -0.11, 0.39], "O89": [7.97, 0.14, 6.04], "O90": [3.91, 11.45, 0.81], "Si91": [7.22, 3.53, 2.49], "Si93": [3.08, 1.51, 6.96], "Si94": [5.87, 5.09, 0.62], "Si96": [4.11, 7.29, 2.04], "Si97": [8.48, 10.07, 2.19], "Si100": [9.5, 0.22, 6.52], "Si101": [8.03, 3.48, 8.68], "Si102": [7.07, 9.04, 11.5], "Si104": [4.36, 6.33, 7.15], "Si105": [4.69, 10.14, 1.49], "Si107": [1.99, 2.59, 3.2], "Si108": [3.12, 4.18, 5.65], "Si109": [5.33, 4.53, 9.38], "Si110": [3.11, 0.84, 0.93], "N111": [6.18, 4.24, 3.64]}}]}